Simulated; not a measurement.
{"material": "amorphous SiO₂/largely crystalline HfO₂ with an oxide layer of 75% Lu and 25% Rb", "family": "dipole layers between amorphous silica and largely crystalline hafnia", "design": {"dopant": "Rb", "codopant": "Lu", "share": 75}, "added_cations_1e14_per_cm2": {"Lu": 5.44, "Rb": 1.81}, "method": "Learned potentials made this structure. NEP89 quenched the two films, and PET-MAD relaxed them, and then, with every mass set to 25 u, melted the middle of the stack at 5000 K, held it at 3200 K for 4.5 ps, cooled it to 1400 K in 9 ps and then to 100 K, and relaxed it. r²SCAN at 500 eV (PAW, Γ point, dipole correction) then relaxed it for up to 12 steps, towards 0.12 eV/Å. Atoms tagged 0 stayed where the potentials put them, and those tagged 2 moved as one body. The undoped stacks' and crystalline oxides' values were calculated beforehand in the DFT code, with the same PAW files. A threshold shift is the vacuum step of a blank, which is the same stack with a layer of HfO₂, less this stack's.", "check_against_measurements": "This method missed its check: for six elements, differences between mean shifts were 0.32 V off, where 0.25 was allowed and predicting no change gives 0.44. That supports a large change's direction, and not its size. The other quantities are unchecked. No measured shift was compared for Lu. No measured shift was compared for Rb.", "limits": "There is no silicon channel, gate metal or fixed charge, and the layer was put at the interface by hand. The potentials have no explicit long-range electrostatics. PET-MAD's energies favour large dipoles more than r²SCAN's do, so it probably exaggerates differences between layers. The slab's free faces can set its gap. The melt's height is fixed by an assumed volume for each oxide, which the added thickness mostly repeats.", "note": "This is one small glass. Its step scatters from glass to glass by 0.6 to 1.2 V, depending on the layer, so only the mean of many is a prediction. A state's shares are as the DFT code divides it among the atoms, and another division would give other shares.", "zero_of_the_shifts": "The blank only adds HfO₂ to HfO₂, which should shift nothing, yet its vacuum step lies 0.26 ± 0.05 V from that of the stack with no layer, for an unknown cause. So the zero of these shifts is unsure by about that much, and those from the blank were mostly more negative than the measured ones.", "threshold_shift_of_all_cells_V": {"mean": -0.663, "standard_error": 0.092, "cells": 127, "mean_from_the_stack_with_no_layer": -0.401}, "r2SCAN": {"vacuum_step_hafnia_less_silica_eV": -0.138, "slab_gap_eV": 3.763, "highest_filled_state_shares": {"O": 0.97, "Si": 0.0, "Hf": 0.03, "Lu": 0.0, "Rb": 0.0}, "lowest_empty_state_shares": {"O": 0.62, "Si": 0.05, "Hf": 0.09, "Lu": 0.2, "Rb": 0.05}, "threshold_shift_V": -1.214, "largest_force_left_eV_per_angstrom": 0.238, "dopants": {"Lu": {"effective_coordination_number": 5.22, "oxygen_bond_angstrom": 2.212, "share_of_its_oxygens_on_Si": 0.41, "share_of_its_oxygens_on_Hf": 0.5}, "Rb": {"effective_coordination_number": 7.05, "oxygen_bond_angstrom": 2.966, "share_of_its_oxygens_on_Si": 0.35, "share_of_its_oxygens_on_Hf": 0.65}}, "Si_O_Si_bridges": 44, "oxygens_on_one_Si": 8, "O_O_bonds": 0}, "structure_from_the_learned_potentials": {"cell_angstrom": [10.5, 10.5, 29.0], "elements": "O O O O Si O O Si O Si O Si O O O O O Si Si O O Si Si Si O Si O O O Si O O O Si Si O O O Si O Si O O Si O Si O O Si O O O O O Si O O O O O O Si O Si Si O O O Si O O Si O O Hf O O O O O Hf O Hf Hf O O O Hf Hf O Hf Hf O O Hf Hf O O O O O O O O O Hf O O Hf Hf O O O O O O O Hf O O O Hf Hf Hf O Hf Hf O O O Hf O O O Hf O O O Hf O Hf O Hf O Lu Rb Lu O O O Lu O Lu O Lu O O Rb O O Lu O", "tags": "111010101100111010101010011111110101000001110000000000011001110011110001112212122212112122222111111122121221212212112121112111222212211221112122111111111111111111", "positions_angstrom": [[4.382, 7.33, 13.569], [7.725, 8.151, 9.726], [9.184, 2.529, 12.308], [5.884, 2.443, 5.478], [0.564, 0.34, 13.786], [0.564, 1.267, 5.393], [6.746, 2.571, 11.631], [8.22, 1.629, 8.278], [9.067, 5.997, 9.047], [4.052, 5.383, 10.261], [4.979, 0.571, 7.243], [3.121, 4.092, 7.66], [4.373, 1.601, 12.029], [0.765, 9.452, 9.695], [1.485, 7.298, 12.626], [8.508, 2.124, 5.238], [9.16, 9.974, 10.96], [9.2, 8.319, 5.855], [1.674, 8.38, 8.975], [8.0, 7.351, 5.249], [5.583, 0.844, 9.863], [5.835, 0.018, 8.496], [8.456, 8.488, 11.155], [1.862, 1.843, 8.755], [3.276, 1.653, 5.609], [4.512, 7.871, 8.954], [8.459, 2.198, 9.752], [3.23, 5.021, 8.948], [2.967, 5.781, 11.403], [1.455, 6.448, 11.278], [8.302, 4.648, 11.043], [1.367, 7.005, 9.759], [7.012, 6.582, 7.526], [9.429, 5.725, 10.588], [3.934, 6.487, 6.148], [3.214, 8.714, 9.409], [9.583, 1.3, 7.475], [5.411, 6.386, 5.453], [4.66, 1.943, 6.428], [0.157, 7.94, 5.206], [6.974, 6.236, 5.925], [6.097, 5.654, 16.002], [2.962, 2.231, 9.918], [8.275, 3.025, 11.13], [1.915, 0.639, 7.663], [9.534, 1.0, 5.871], [1.792, 3.168, 7.792], [2.84, 7.321, 5.288], [8.152, 7.243, 8.486], [7.395, 0.229, 8.09], [2.162, 9.77, 5.402], [4.149, 7.168, 7.589], [7.429, 4.682, 5.606], [3.195, 5.057, 6.373], [1.643, 8.293, 5.785], [0.807, 0.169, 12.16], [4.969, 6.693, 10.001], [9.048, 9.944, 5.604], [7.467, 2.858, 7.52], [0.374, 5.198, 11.154], [4.639, 4.009, 10.871], [5.84, 1.221, 11.397], [4.41, 3.12, 7.517], [1.981, 0.748, 6.018], [3.523, 2.848, 11.325], [0.605, 1.428, 9.79], [5.635, 8.961, 8.699], [2.76, 3.354, 12.628], [7.337, 3.072, 5.912], [9.196, 7.953, 7.458], [1.437, 8.235, 7.382], [0.179, 0.089, 10.666], [5.9, 8.775, 17.668], [6.062, 3.116, 17.842], [2.199, 0.471, 23.366], [0.446, 6.87, 23.79], [7.321, 0.3, 19.617], [2.202, 9.718, 21.782], [9.605, 9.313, 17.79], [5.7, 9.725, 21.779], [9.198, 0.472, 23.364], [5.699, 7.198, 21.979], [2.121, 5.437, 16.936], [5.699, 0.475, 23.363], [3.564, 4.199, 17.456], [0.625, 4.36, 16.0], [5.699, 1.948, 21.973], [3.697, 1.763, 14.302], [7.45, 8.312, 22.262], [7.45, 4.43, 23.736], [5.698, 5.724, 23.367], [0.45, 3.057, 22.264], [3.95, 4.429, 23.739], [0.387, 8.537, 20.087], [5.67, 9.562, 19.593], [9.759, 2.995, 16.053], [4.401, 3.817, 14.642], [1.229, 6.307, 18.454], [7.987, 3.434, 15.052], [7.665, 1.017, 16.832], [0.449, 4.427, 23.736], [9.2, 7.193, 21.97], [3.84, 1.622, 16.291], [7.452, 6.872, 23.789], [3.989, 8.401, 20.06], [7.45, 3.062, 22.262], [2.199, 7.19, 21.976], [0.631, 9.402, 14.567], [3.948, 8.31, 22.266], [6.046, 3.653, 15.835], [7.449, 9.68, 23.737], [0.448, 9.677, 23.733], [7.422, 8.352, 20.111], [2.199, 1.94, 21.975], [7.047, 9.458, 15.143], [1.885, 1.912, 18.638], [3.947, 6.87, 23.794], [2.181, 7.957, 19.136], [9.2, 1.944, 21.975], [4.855, 0.574, 18.538], [4.147, 3.153, 20.053], [7.99, 1.931, 18.632], [3.948, 3.061, 22.264], [5.395, 6.868, 17.408], [3.472, 7.024, 17.565], [0.771, 0.419, 18.124], [2.198, 5.721, 23.368], [5.698, 4.476, 21.781], [3.948, 1.62, 23.79], [3.95, 9.679, 23.739], [3.716, 2.293, 18.21], [7.448, 1.622, 23.788], [9.196, 9.721, 21.779], [1.747, 1.326, 14.264], [9.014, 9.519, 19.698], [9.2, 4.47, 21.778], [0.449, 1.619, 23.794], [7.422, 3.232, 20.122], [5.766, 4.202, 19.683], [10.481, 1.175, 16.52], [9.199, 5.723, 23.362], [4.126, 10.111, 14.416], [0.45, 8.307, 22.261], [2.201, 4.469, 21.783], [2.552, 8.345, 14.234], [9.2, 5.833, 19.358], [5.617, 0.156, 16.367], [9.735, 0.971, 19.337], [2.33, 6.38, 15.144], [2.049, 9.427, 17.902], [7.723, 1.659, 13.613], [9.49, 7.202, 11.304], [3.45, 5.4, 13.616], [9.092, 3.406, 17.784], [5.876, 8.886, 13.506], [5.883, 1.781, 14.758], [6.047, 5.999, 19.0], [9.558, 6.33, 14.05], [9.543, 0.828, 14.22], [7.54, 8.258, 12.416], [8.97, 10.011, 15.925], [6.501, 0.171, 12.372]]}, "structure_after_r2SCAN": {"cell_angstrom": [10.5, 10.5, 29.0], "elements": "O O O O Si O O Si O Si O Si O O O O O Si Si O O Si Si Si O Si O O O Si O O O Si Si O O O Si O Si O O Si O Si O O Si O O O O O Si O O O O O O Si O Si Si O O O Si O O Si O O Hf O O O O O Hf O Hf Hf O O O Hf Hf O Hf Hf O O Hf Hf O O O O O O O O O Hf O O Hf Hf O O O O O O O Hf O O O Hf Hf Hf O Hf Hf O O O Hf O O O Hf O O O Hf O Hf O Hf O Lu Rb Lu O O O Lu O Lu O Lu O O Rb O O Lu O", "tags": "111010101100111010101010011111110101000001110000000000011001110011110001112212122212112122222111111122121221212212112121112111222212211221112122111111111111111111", "positions_angstrom": [[4.47, 6.958, 13.64], [7.761, 8.194, 9.694], [9.171, 2.357, 12.342], [5.884, 2.443, 5.478], [0.703, 0.151, 13.808], [0.564, 1.267, 5.393], [6.744, 2.432, 11.689], [8.22, 1.629, 8.278], [8.989, 5.944, 9.048], [4.087, 5.366, 10.275], [4.979, 0.571, 7.243], [3.121, 4.092, 7.66], [4.296, 1.594, 12.04], [0.776, 9.438, 9.689], [1.388, 7.219, 12.563], [8.508, 2.124, 5.238], [9.198, 9.936, 11.019], [9.2, 8.319, 5.855], [1.69, 8.365, 8.974], [8.0, 7.351, 5.249], [5.559, 0.812, 9.875], [5.835, 0.018, 8.496], [8.479, 8.443, 11.143], [1.862, 1.843, 8.755], [3.276, 1.653, 5.609], [4.533, 7.853, 8.957], [8.454, 2.158, 9.764], [3.261, 4.99, 8.964], [3.017, 5.842, 11.382], [1.475, 6.385, 11.216], [8.346, 4.538, 11.103], [1.366, 6.973, 9.706], [7.012, 6.582, 7.526], [9.41, 5.659, 10.572], [3.934, 6.487, 6.148], [3.23, 8.684, 9.427], [9.583, 1.3, 7.475], [5.411, 6.386, 5.453], [4.66, 1.943, 6.428], [0.157, 7.94, 5.206], [6.974, 6.236, 5.925], [6.102, 5.138, 15.974], [3.012, 2.189, 9.86], [8.258, 2.911, 11.183], [1.915, 0.639, 7.663], [9.534, 1.0, 5.871], [1.792, 3.168, 7.792], [2.84, 7.321, 5.288], [8.152, 7.243, 8.486], [7.395, 0.229, 8.09], [2.162, 9.77, 5.402], [4.149, 7.168, 7.589], [7.429, 4.682, 5.606], [3.195, 5.057, 6.373], [1.643, 8.293, 5.785], [0.863, 0.11, 12.17], [5.027, 6.66, 9.971], [9.048, 9.944, 5.604], [7.467, 2.858, 7.52], [0.395, 5.136, 11.021], [4.642, 3.99, 10.93], [5.752, 1.141, 11.436], [4.41, 3.12, 7.517], [1.981, 0.748, 6.018], [3.458, 2.822, 11.301], [0.625, 1.413, 9.815], [5.637, 8.956, 8.676], [2.538, 3.45, 12.407], [7.337, 3.072, 5.912], [9.196, 7.953, 7.458], [1.437, 8.235, 7.382], [0.21, 0.06, 10.689], [6.023, 8.184, 17.663], [6.04, 2.475, 17.78], [2.326, -0.294, 23.355], [0.573, 6.104, 23.78], [7.504, -0.469, 19.465], [2.329, 8.952, 21.771], [9.717, 8.644, 17.72], [5.827, 8.96, 21.768], [9.325, -0.293, 23.353], [5.826, 6.433, 21.968], [2.165, 4.762, 16.824], [5.826, -0.29, 23.352], [3.444, 3.387, 17.349], [0.645, 3.679, 15.988], [5.826, 1.183, 21.962], [3.851, 1.147, 14.468], [7.577, 7.546, 22.251], [7.577, 3.664, 23.724], [5.826, 4.959, 23.356], [0.578, 2.292, 22.253], [4.077, 3.663, 23.728], [0.518, 7.763, 20.044], [5.782, 8.877, 19.631], [9.823, 2.28, 16.137], [4.505, 3.243, 14.584], [1.297, 5.572, 18.381], [8.062, 2.913, 15.15], [8.058, 0.543, 16.904], [0.576, 3.662, 23.725], [9.327, 6.428, 21.959], [3.981, 0.762, 16.386], [7.579, 6.106, 23.778], [4.141, 7.629, 20.022], [7.577, 2.296, 22.251], [2.326, 6.425, 21.965], [0.717, 9.172, 14.512], [4.075, 7.544, 22.255], [6.133, 3.14, 15.855], [7.576, 8.914, 23.726], [0.575, 8.912, 23.722], [7.543, 7.603, 20.106], [2.326, 1.175, 21.964], [7.188, 9.139, 15.139], [2.052, 1.053, 18.832], [4.074, 6.105, 23.783], [2.313, 7.154, 19.115], [9.327, 1.178, 21.964], [4.989, -0.05, 18.71], [4.256, 2.507, 20.042], [8.417, 1.211, 18.814], [4.076, 2.296, 22.253], [5.51, 6.277, 17.454], [3.59, 6.247, 17.557], [0.968, -0.386, 18.17], [2.326, 4.956, 23.357], [5.826, 3.711, 21.77], [4.075, 0.855, 23.779], [4.077, 8.913, 23.728], [3.785, 1.603, 18.262], [7.575, 0.857, 23.777], [9.324, 8.956, 21.768], [1.874, 1.133, 14.308], [9.152, 8.711, 19.671], [9.327, 3.705, 21.767], [0.576, 0.853, 23.783], [7.548, 2.463, 20.12], [5.914, 3.475, 19.667], [10.749, 0.525, 16.622], [9.326, 4.958, 23.351], [3.983, 9.669, 14.067], [0.577, 7.541, 22.25], [2.328, 3.704, 21.772], [2.551, 7.888, 14.203], [9.311, 5.113, 19.361], [6.025, -0.249, 16.656], [10.003, 0.147, 19.481], [2.357, 5.79, 15.03], [2.19, 8.599, 17.851], [7.787, 1.261, 13.616], [9.452, 7.121, 11.289], [3.672, 4.95, 13.604], [9.338, 2.746, 17.933], [5.863, 8.611, 13.539], [6.014, 1.234, 14.915], [6.16, 5.267, 18.965], [10.116, 4.941, 13.738], [9.699, 0.671, 14.332], [7.492, 8.229, 12.339], [9.232, 9.466, 15.846], [6.328, 0.028, 12.398]]}, "run_times": ["melt and quench of 2 cells with the learned potential PET-MAD, 64 runs (162 atoms): 2,003 to 5,338 s each on 4 vCPUs (AMD EPYC, Intel Xeon).", "r²SCAN relaxation, 128 runs (162 atoms): 145 to 901 s each on 16 vCPUs (AMD EPYC, Intel Xeon).", "HSE06 single point, 4 runs (162 atoms): 586 to 920 s each on 16 vCPUs (AMD EPYC, Intel Xeon)."]}